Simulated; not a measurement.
{"formula": "Cs3K3GeI8", "space_group": "R-3m", "property": "Bader charges", "method": {"name": "r²SCAN+rVV10, with Bader's analysis of the density", "program": "our DFT code", "known_error": "In our tests on over 100 crystals, our DFT code's and VASP's mean charges of an element differed by 0.01 e in the median, and by about 0.3 e at most, in perchlorates, where our DFT code's match a calculation with all the electrons."}, "notes": ["Sites are numbered by element in the order of the structure's list, and are given only where an element's atoms differ by 0.05 e or more.", "A Bader charge is not an oxidation state: in a salt it's usually smaller, and in an alloy it also counts how the atoms share the space.", "Our own script averages the atoms' charges, and gives any maximum of the density on a bond between two like atoms of a non-metal or metalloid to those atoms.", "The values leave out spin–orbit coupling.", "The remaining notes are on the crystal's structure and ground state.", "The gap of a halide in r²SCAN+rVV10 is typically 25 to 35% too narrow, by our tests.", "With spin–orbit coupling a gap in r²SCAN+rVV10 is usually too narrow, so it needn't be nearer the real one than the gap without."], "values": {"mean_charges_e": {"Cs": 0.81, "K": 0.83, "Ge": 0.81, "I": -0.72}, "charges_of_unlike_sites_e": {"I1": -0.81, "I2": -0.69}, "mean_basin_volumes_Å3": {"Cs": 40.8, "K": 23.3, "Ge": 20.3, "I": 57.2}}, "structure": {"cell": {"a": 9.959, "c": 26.353}, "sites": [["Cs", "9d", 0.5, 0, 0.5], ["K", "9e", 0.5, 0, 0], ["Ge", "3a", 0, 0, 0], ["I", "6c", 0, 0, 0.2592], ["I", "18h", 0.1461, 0.8539, 0.0658]], "relaxed_in": "r²SCAN+rVV10", "starting_structure": "a calculated one from the Alexandria database"}, "ground_state": {"method": "r²SCAN+rVV10", "program": "our DFT code", "energy_above_hull_meV_per_atom": 53, "magnetic_order": "none"}, "notes_on_the_results": {"notes": ["The basins leave out 11% of the cell, where the density is under 0.001 electrons per bohr³."]}, "run_times": {"this_property": ["Our DFT code, r²SCAN+rVV10 single point with Bader charges (15 atoms, 4×4×4 k-mesh): 92 s on 4 vCPUs (Intel Xeon)."]}}